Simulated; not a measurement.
{"formula": "NaAgTcF6", "space_group": "P-31c", "property": "magnetic ground state among collinear orders", "method": {"name": "r²SCAN", "program": "dft", "known_error": "On insulators without a U in our tests, it told rightly whether a magnet has a net moment or is an antiferromagnet in 124 of 135, missed measured ordered moments by 0.4 μB on average, and gave an order to 9 of 22 that really have none. Its competing phases and elements may have used any of our builds. Put on one zero, their energies agreed within 0.13 meV per atom in nine of ten, but about one magnetic run in fifty ended in another state."}, "notes": ["The moments are spins alone, and a site's is that within a sphere whose radius is about 0.4 of its atom's shortest bond. That holds only a third to three quarters of a 4d or 5d ion's spin."], "caution": "Some of these results are doubtful; see the notes after them.", "structure": {"cell": {"a": 5.703, "c": 9.475}, "sites": [["Na", "2c", "1/3", "2/3", 0.25], ["Ag", "2b", 0, 0, 0], ["Tc", "2d", "2/3", "1/3", 0.25], ["F", "12i", 0.0452, 0.3855, 0.6367]], "relaxed_in": "r²SCAN", "starting_structure": "a calculated one from the Alexandria database"}, "values": {"magnetic_order": "antiferromagnetic", "kind_of_order_is_decided_in_this_method": false, "net_moment_μB_per_formula_unit": 0.0, "site_moments_μB": {"Tc": [1.73, -1.73], "F": [0.07, -0.07]}, "list_of_orders": [{"order": "the ground state's order (spins opposed in 2/3 of the Tc–Tc pairs at 5.70 Å and 1/3 at 5.77 Å)", "energy_meV_per_magnetic_atom": -0.4}, {"order": "spins opposed in 2/3 of the Tc–Tc pairs at 5.70 Å and half at 5.77 Å", "energy_meV_per_magnetic_atom": -0.3}, {"order": "spins opposed in 2/3 of the Tc–Tc pairs at 5.70 Å and 2/3 at 5.77 Å", "energy_meV_per_magnetic_atom": -0.3}, {"order": "parallel spins", "energy_meV_per_magnetic_atom": 0}]}, "ground_state": {"method": "r²SCAN", "program": "dft", "energy_above_hull_meV_per_atom": 13}, "notes_on_the_results": {"notes": ["By their coarse meshes of k-points, the list's energies can be several meV off.", "The lowest orders that were compared lie within 1 meV per magnetic atom of each other, so in this method the crystal would order only below about 10 K, if at all, unless other pairs of spins couple more strongly.", "The magnetic order is undecided, since the lowest states are too close to rank with confidence. One of them has a net moment of 3.0 μB per formula unit, and the values are for another. Spins are opposed in 2/3 of the Tc–Tc pairs at 5.70 Å and in 1/3 at 5.77 Å. The spins form (100) layers 1.6 to 3.3 Å apart, two up and two down.", "This is the lowest state found from seven collinear starts. The list's distances and energies, per Tc, are from rougher runs with fewer k-points, on the structure relaxed from parallel spins. With the full k-points, and relaxed only where that promised a gain, this state lies 0.4 meV per Tc below parallel spins. Relaxing this order promised next to no gain, so its structure is the one to which the parallel start relaxed. The gap depends on the order: in r²SCAN and on the same k-points, another state, with a net moment of 3.0 μB per formula unit, has a gap that is 0.17 eV narrower. The list leaves out further states, from 0.0 up.", "Without a U, the gap in r²SCAN of a compound with moments on an open d shell can be several times too narrow."]}}